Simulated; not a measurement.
{"formula": "Y3BiO7", "space_group": "P-1", "property": "point defect", "of": {"defect": "Bi on Y's site", "site": ["Y", "2i", 0.462, 0.9944, 0.2516]}, "method": {"name": "HSE06 supercell at one k-point, with the atoms held where r²SCAN left them after a search in PBEsol, and corrected for its size", "program": "VASP 6.6.1, with our DFT code for the band gap and the permittivities, and pydefect 0.10.1 for the correction"}, "notes": ["Only the nearest neighbours are listed, so longer bonds may be left out.", "The remaining notes are on the crystal's structure and ground state.", "The gap in r²SCAN is typically 20 to 30% too narrow, by our tests."], "caution": "Some of these results are doubtful; see the notes after them.", "structure": {"cell": {"a": 6.497, "b": 6.488, "c": 7.643, "alpha": 73.1, "beta": 89.69, "gamma": 81.3}, "sites": [["Y", "2i", 0.2651, 0.4768, 0.3869], ["Y", "2i", 0.271, 0.4629, 0.8827], ["Y", "2i", 0.462, 0.9944, 0.2516], ["Bi", "1a", 0, 0, 0], ["Bi", "1b", 0, 0, 0.5], ["O", "2i", 0.0672, 0.6517, 0.6206], ["O", "2i", 0.0741, 0.6708, 0.0366], ["O", "2i", 0.1209, 0.9013, 0.2754], ["O", "2i", 0.2964, 0.0712, 0.5145], ["O", "2i", 0.2996, 0.0759, 0.9517], ["O", "2i", 0.4436, 0.3515, 0.1671], ["O", "2i", 0.4545, 0.3624, 0.6555]], "relaxed_in": "r²SCAN", "starting_structure": "a guess, made by putting other elements into another crystal's structure, and relaxing or resizing it with learned potentials"}, "values": {"host_band_gap_eV": 3.05, "stable_charges": [2, 1, 0], "further_charges_may_be_stable": true, "transition_levels": [{"charges": "+2/+1", "above_valence_band_eV": 1.55, "below_conduction_band_eV": 1.5}, {"charges": "+1/0", "above_valence_band_eV": 1.58, "below_conduction_band_eV": 1.47}]}, "ground_state": {"method": "r²SCAN", "program": "our DFT code", "energy_above_hull_meV_per_atom": 0, "magnetic_order": "none"}, "notes_on_the_results": {"notes": ["Charges from +2 to 0 were calculated, in a supercell of 66 atoms whose images lie 9.9 Å apart. There, at one mean-value k-point, away from Γ, VASP relaxed 13 defect structures with PBEsol, and then, with r²SCAN, the best at each charge that the defect held. A relaxation stops, often at its first step in the second functional, once it is predicted to gain under 4 meV more in the first or 8 meV in the second, and that gain is counted. One that runs out of steps may have up to 50 meV left. The size correction (after Kumagai and Oba) uses a static permittivity of 15 to 21 by axis. Of three sites it is on the one that is lowest at a charge of +2, by 0.10 and 0.73 eV in PBEsol. Its other charges were started only there, and on another site its levels may differ.", "VASP then ran HSE06 on three of the defect's structures and on the perfect cell, with the atoms held. Those are the states that were stable in r²SCAN or might become so, and the hybrid hasn't tested any other charge. The valence-band top is the perfect cell's highest level, moved by r²SCAN's step from its k-point to the true top, and the gap of 3.0 eV is HSE06's by our DFT code. These values leave out spin–orbit coupling, which widens the ground state's gap by 0.04 eV.", "As the Fermi level rises through the gap, the defect's charge goes from +2 to +1, then 0. (+2/+1) lies 1.55 eV above the valence-band top and 1.50 eV below the conduction-band bottom. (+1/0) lies 1.58 eV above the valence-band top and 1.47 eV below the conduction-band bottom. No negative state was found to be stable in the gap.", "Counting from the valence-band top, the study from r²SCAN's energies, in the same gap, has (+2/+1) at 1.66 eV; (+1/0) at 1.76 eV.", "At a charge of +2, it has 7 O at 2.05 to 2.33 Å, where Y had 7 O at 2.20 to 2.42 Å. At a charge of +1, with one unpaired electron and 65% of the atoms' spin on two O and one Bi, it has 7 O at 2.17 to 2.45 Å, where Y had 7 O at 2.20 to 2.42 Å. At a charge of 0, it has 7 O at 2.27 to 2.54 Å, where Y had 7 O at 2.20 to 2.42 Å.", "No run was made at a negative charge, since the search stops where PBEsol shows no level of the defect's own for more electrons, so such a state isn't ruled out.", "The charge +1 is stable by only 0.02 eV, which is within this method's error, so it may not be stable at all. In such a compound of Bi, HSE06's gap may be too wide as well as too narrow, and the levels' depths err with it.", "The remaining notes are on the crystal's structure and ground state.", "Learned potentials relaxed some other structures of this formula and put them higher, and DFT didn't calculate them, so one may still be lower."], "on_the_method": {"known_error": "This sort of defect wasn't checked systematically, but donors' levels deeper than 0.1 eV were 0.3 eV from measured ones on average, and anion vacancies' 0.5 eV."}}, "run_times": {"this_property": ["Our DFT code, r²SCAN single point (22 atoms, 36 k-points): 11 s on 4 vCPUs (AMD EPYC).", "Our DFT code, HSE06 single point with band energies (22 atoms, 36 k-points, bands at 1 k-point): 3.3 min on 16 vCPUs (AMD EPYC).", "Our DFT code, r²SCAN single point with band energies (22 atoms, 75 k-points, bands at 4 k-points): 8 s on 16 vCPUs (AMD EPYC).", "Our DFT code, r²SCAN DFPT Γ-point phonons, permittivity and Born charges with their ground state (22 atoms, 60 k-points, further k-points of its own for the field's response): 93 s on 16 vCPUs (AMD EPYC).", "pydefect, finite-size charge corrections, 12 runs: 2 to 3 s each on 4 vCPUs, summing to 28 s.", "Its runs, timed or not, include those on the perfect crystal, and the semilocal search for the defect's structures."]}}